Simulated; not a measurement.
{"formula": "K2Ag2Au", "space_group": "Immm", "property": "orbital make-up of the electronic states", "method": {"name": "r²SCAN, with Löwdin's projections of the states", "program": "our DFT code", "known_error": "In our tests on 61 crystals, our DFT code and VASP agreed within 0.05 eV on a centre and 1 point on a share nine times in ten, but another choice of orbitals often changes a share by 10 to 60% of itself, and typically moves a centre by 0.1 eV, or by 0.3 for an early metal's d and 0.7 for a metal's p."}, "notes": ["Our DFT code projects the states on free atoms' orbitals, made orthogonal by Löwdin's method, and our own script averages over energy, so counts and shares are approximate.", "A shell's centre is the mean energy of the middle 80% of its filled states, over all its element's atoms, and its marks are the means around their 10% and 90% points. Its count includes its share of the bonds, so a formally empty shell has one too.", "Energies are from the Fermi level, and states are counted down to −12 eV, or −17 for K 3p. A shell may have gaps between its marks, so its centre is a mean and needn't be a level. Weight in a distant band can pull a mark far out, and the centre too.", "Densities of states are of both spins, and are converged to about 5%, except beside narrow peaks and in dips. Those at the Fermi level are averaged over about 0.1 eV, so beside a steep edge they take in its tail.", "The empty d shell of K isn't projected on, though those of Ca, Sr and Ba are. So the other atoms' figures take in part of that weight, and can read up to about a fifth higher than they would beside one of those three.", "These states are calculated without spin–orbit coupling, which would split Au 5d."], "caution": "Some of these results are doubtful; see the notes after them.", "values": {"filled_shells": {"K 3p": {"electrons_per_atom": 6.0, "centre_eV": -15.35, "lower_mark_eV": -15.5, "upper_mark_eV": -15.3}, "Ag 4d": {"electrons_per_atom": 9.9, "centre_eV": -4.63, "lower_mark_eV": -5.6, "upper_mark_eV": -3.6}, "Au 5d": {"electrons_per_atom": 9.9, "centre_eV": -4.01, "lower_mark_eV": -5.3, "upper_mark_eV": -3.3}}, "states_at_the_fermi_level_per_eV_per_atom": 0.23, "mean_states_per_eV_per_atom_in_ranges_from_the_fermi_level": {"−1.5 to 0 eV": 0.22, "−0.3 to 0 eV": 0.23, "0 to 0.3 eV": 0.24, "0 to 1.5 eV": 0.37}, "shares_at_the_fermi_level_percent": {"Ag 4d": 3, "Au 5d": 3, "the rest": 94}, "states_at_the_fermi_level_per_eV_per_atom_of_its_element": {"Ag 4d": 0.017, "Au 5d": 0.034}}, "structure": {"cell": {"a": 4.911, "b": 5.569, "c": 10.282}, "sites": [["K", "4i", 0, 0, 0.3047], ["Ag", "4g", 0, 0.2523, 0], ["Au", "2b", 0, 0.5, 0.5]], "relaxed_in": "r²SCAN", "starting_structure": "a calculated one from the Open Quantum Materials Database"}, "ground_state": {"method": "r²SCAN", "program": "our DFT code", "energy_above_hull_meV_per_atom": 18, "magnetic_order": "none"}, "notes_on_the_results": {"notes": ["Within 1.5 eV of the Fermi level the density of states, per eV and atom and averaged over about 0.1 eV, is highest (0.47) at +1.30 eV. Within 1.5 eV of the Fermi level it is lowest (0.18) at −1.35 eV.", "The rest of the states lies in shells that aren't named, such as most elements' outer s, or in no orbital, as between the atoms. At the Fermi level it is so large that the named shells are a poor description. Most metals' empty p shells aren't projected on, so their neighbours' counts and shares take in part of that weight."]}, "run_times": {"this_property": ["Our DFT code, r²SCAN single point with density of states (5 atoms, 8×8×8 k-mesh, 15×15×15 k-mesh for the density of states): 22 s on 16 vCPUs (Intel Xeon)."]}}